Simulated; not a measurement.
{"formula": "Ba2Sr2Bi2O", "space_group": "I4/mmm", "property": "refractive index and optical absorption", "method": {"name": "r²SCAN with spin–orbit coupling, by independent particles, with the shift that would give HSE06's gap without the coupling, and without excitons, local fields or phonons", "program": "dft", "known_error": "In our tests it missed 15 measured gaps of compounds of Tl, Pb or Bi by 0.4 eV on average, mostly too low, and eight refractive indices were 4% too high."}, "notes": ["Each transition is smeared by 0.1 eV, which limits how well an onset is placed.", "The remaining notes are on the crystal's structure and ground state.", "The ground state's two gaps alone don't show whether spin–orbit coupling has inverted the bands.", "Without spin–orbit coupling, the gap in r²SCAN+rVV10 of a compound of Pb, Bi or Po can be far wider than the real one, as it is in PbTe and Bi₂Te₃.", "With spin–orbit coupling a gap in r²SCAN+rVV10 is usually too narrow, unless the bands are inverted, so it needn't be nearer the real one than the gap without."], "values": {"refractive_index_at_long_wavelengths": 3.09, "electronic_permittivity": 9.55, "refractive_index_at_589_nm": 3.59, "refractive_index_at_589_nm_by_polarisation": {"across c": 3.44, "along c": 3.89}, "birefringence_at_long_wavelengths": 0.366, "birefringence_at_589_nm": 0.448, "abbe_number": null, "onset_of_direct_absorption_at_1_per_μm_eV": 0.5, "onset_above_band_gap_eV": 0.06, "onset_of_direct_absorption_at_10_per_μm_eV": 1.91, "direct_absorption_at_589_nm_per_μm": 15, "efficiency_of_an_ideal_solar_cell_0.5_μm_thick_by_direct_absorption_percent": 10.7}, "structure": {"cell": {"a": 5.103, "c": 18.11}, "sites": [["Ba", "4e", 0, 0, 0.1662], ["Sr", "4c", 0, 0.5, 0], ["Bi", "4e", 0, 0, 0.3664], ["O", "2a", 0, 0, 0]], "relaxed_in": "r²SCAN+rVV10", "starting_structure": "a calculated one, made by putting other elements into a structure from the Materials Project or the Crystallography Open Database and relaxing it with the learned potential PET-OMat"}, "ground_state": {"method": "r²SCAN+rVV10", "program": "dft", "energy_above_hull_meV_per_atom": 0, "magnetic_order": "none"}, "notes_on_the_results": {"notes": ["Every transition is moved up by 0.18 eV, which without the coupling would make the least direct gap 0.97 eV, as in HSE06. The coupling narrows r²SCAN's least direct gap by 0.54 eV, to 0.26 eV, which the shift makes 0.44 eV. It narrows r²SCAN's band gap by 0.54 eV, and the same change turns the 0.97 eV in HSE06 into 0.44 eV.", "Some polarisation reaches 1 per μm at 0.44 eV, and at 1.26 eV all of them do, a spread of 0.82 eV. By axis, it is first reached at 0.44 eV across c and 1.26 eV along c.", "Up to 7 eV, the mean ε₂, smoothed, has peaks of 9.4 at 2.4 eV and 10 at 4.1 eV.", "Light of 589 nm lies above the direct gap, so the index there is the real part of a complex one, which we haven't tested and which can change fast with the wavelength. The mean index doesn't rise from 656 nm to 486, where it is 3.38 and 2.91, so it has no Abbe number.", "Sunlight (AM1.5G) offers 66.8 mA/cm² above the band gap of 0.44 eV, of which a film 500 nm thick on a mirror, with no reflection at its front, absorbs 63.0. With only the radiative loss of a perfect absorber with that gap, a film's efficiency would be 10.7%.", "Without the coupling, by the same functional and shift, absorption would reach 1 per μm at 1.00 eV, which is 0.03 eV above its band gap of 0.97 eV; the spread between polarisations would be 0.75 eV; at 589 nm the absorption would be 8.0 per μm and the index 3.39; a film's efficiency would be 29.8%."]}, "run_times": {"this_property": ["r²SCAN single point, 2 runs (7 atoms): 8 s (75 k-points) and 11 s (200 k-points) on 4 vCPUs (AMD EPYC).", "r²SCAN single point with band energies, 2 runs (7 atoms, 100 k-points): 7 s (bands at 3 k-points) and 14 s (bands at 60 k-points) on 4 vCPUs (AMD EPYC).", "HSE06 single point (7 atoms, 64 k-points): 8 s on 16 vCPUs (Intel Xeon).", "r²SCAN+SOC single point with band energies (7 atoms, 64 k-points, with a search for the band edges over many further k-points): 11 s on 16 vCPUs (AMD EPYC).", "r²SCAN+SOC ground state and band symmetries (7 atoms, 6×6×6 k-mesh): 30 s on 16 vCPUs (AMD EPYC).", "r²SCAN+SOC single point with independent-particle optics (7 atoms, 147 k-points, 9,408-point k-mesh for the optics, 122 empty bands): 23 min on 32 vCPUs (AMD EPYC).", "r²SCAN single point with independent-particle optics (7 atoms, 147 k-points, 9,408-point k-mesh for the optics, 61 empty bands): 2.4 min on 16 vCPUs (AMD EPYC).", "r²SCAN single point with independent-particle optics (7 atoms, 147 k-points, 61 empty bands): 71 s on 4 vCPUs (AMD EPYC).", "Together these used 13 vCPU-hours."]}}